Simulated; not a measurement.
{"formula": "Rb2NaCuCl6", "space_group": "Fm-3m", "property": "altermagnetism and spin splitting", "method": {"name": "r²SCAN+rVV10", "program": "dft", "known_error": "Its classing of a given order agreed with a second analysis for all 137 antiferromagnets in our tests, so it is as sure as the calculated order and structure."}, "notes": ["The remaining notes are on the crystal's structure and ground state.", "Without a U, the gap in r²SCAN+rVV10 of a compound with moments on an open d shell can be several times too narrow.", "r²SCAN+rVV10 can choose the wrong magnetic order, or give one to a crystal that really has none."], "structure": {"cell": {"a": 10.02}, "sites": [["Rb", "8c", 0.25, 0.25, 0.25], ["Na", "4a", 0, 0, 0], ["Cu", "4b", 0.5, 0.5, 0.5], ["Cl", "24e", 0.2666, 0, 0]], "relaxed_in": "r²SCAN+rVV10", "starting_structure": "a calculated one from the Alexandria database"}, "values": {"is_altermagnet": false, "largest_spin_moment_within_a_sphere_μB": 0.83}, "ground_state": {"method": "r²SCAN+rVV10", "program": "dft", "energy_above_hull_meV_per_atom": 24, "magnetic_order": "antiferromagnetic"}, "notes_on_the_results": {"notes": ["In the calculated order, spins are opposed in 2/3 of the Cu–Cu pairs at 7.09 Å and in none at 10.02 Å. The real crystal's pattern can be another.", "It isn't an altermagnet, since a translation takes one spin's atoms to the other's, which makes the two spins' bands the same at every k-point. None of the orders that were searched is one."]}}